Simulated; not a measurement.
{"material": "amorphous SiO₂/largely crystalline HfO₂ with an oxide layer of 50% Hg and 50% La", "family": "dipole layers between amorphous silica and largely crystalline hafnia", "design": {"dopant": "La", "codopant": "Hg", "share": 50}, "added_cations_1e14_per_cm2": {"Hg": 3.63, "La": 3.63}, "method": "Learned potentials made this structure. NEP89 quenched the two films, and PET-MAD relaxed them, and then, with every mass set to 25 u, melted the middle of the stack at 5000 K, held it at 3200 K for 4.5 ps, cooled it to 1400 K in 9 ps and then to 100 K, and relaxed it. r²SCAN at 500 eV (PAW, Γ point, dipole correction) then relaxed it for up to 12 steps, towards 0.12 eV/Å. Atoms tagged 0 stayed where the potentials put them, and those tagged 2 moved as one body. The undoped stacks' and crystalline oxides' values were calculated beforehand in the DFT code, with the same PAW files. A threshold shift is the vacuum step of a blank, which is the same stack with a layer of HfO₂, less this stack's.", "check_against_measurements": "This method missed its check: for six elements, differences between mean shifts were 0.32 V off, where 0.25 was allowed and predicting no change gives 0.44. That supports a large change's direction, and not its size. The other quantities are unchecked. No measured shift was compared for Hg.", "limits": "There is no silicon channel, gate metal or fixed charge, and the layer was put at the interface by hand. The potentials have no explicit long-range electrostatics. PET-MAD's energies favour large dipoles more than r²SCAN's do, so it probably exaggerates differences between layers. The slab's free faces can set its gap. The melt's height is fixed by an assumed volume for each oxide, which the added thickness mostly repeats.", "note": "This is one small glass. Its step scatters from glass to glass by 0.6 to 1.2 V, depending on the layer, so only the mean of many is a prediction. A state's shares are as the DFT code divides it among the atoms, and another division would give other shares.", "zero_of_the_shifts": "The blank only adds HfO₂ to HfO₂, which should shift nothing, yet its vacuum step lies 0.26 ± 0.05 V from that of the stack with no layer, for an unknown cause. So the zero of these shifts is unsure by about that much, and those from the blank were mostly more negative than the measured ones.", "r2SCAN": {"vacuum_step_hafnia_less_silica_eV": -1.014, "slab_gap_eV": 2.55, "highest_filled_state_shares": {"O": 0.95, "Si": 0.0, "Hf": 0.04, "Hg": 0.0, "La": 0.0}, "lowest_empty_state_shares": {"O": 0.47, "Si": 0.02, "Hf": 0.02, "Hg": 0.43, "La": 0.05}, "threshold_shift_V": -0.414, "largest_force_left_eV_per_angstrom": 2.557, "dopants": {"Hg": {"effective_coordination_number": 2.17, "oxygen_bond_angstrom": 2.061, "share_of_its_oxygens_on_Si": 0.71, "share_of_its_oxygens_on_Hf": 0.14}, "La": {"effective_coordination_number": 4.9, "oxygen_bond_angstrom": 2.402, "share_of_its_oxygens_on_Si": 0.55, "share_of_its_oxygens_on_Hf": 0.45}}, "Si_O_Si_bridges": 42, "oxygens_on_one_Si": 12, "O_O_bonds": 0}, "structure_from_the_learned_potentials": {"cell_angstrom": [10.5, 10.5, 29.0], "elements": "O Si Si Si O O O Si O O O Si Si O Si O Si Si Si O Si O O Si O O O Si Si O O O O O Si O O Si O O Si O O O O Si O O Si O O O O Si O Si O O O Si Si O O Si O O O O O O O O O O O O O O O Hf O O O Hf O O O Hf O O Hf O Hf O O O O Hf O O O Hf O O Hf O O Hf Hf Hf O O O Hf O Hf O O O O O Hf Hf Hf Hf O O O Hf Hf O O Hf O O O Hf Hf Hf O Hf O O O O O O O O O O O Hg La Hg Hg O Hg O La La La", "tags": "001111000001101110010001101001100011101001111100110101001111100011011110122121111112121212212111211222211221211221212212121221111222122211212221111111111111111111", "positions_angstrom": [[3.377, 3.662, 5.756], [4.443, 4.417, 6.74], [7.057, 6.359, 8.976], [4.317, 0.475, 12.609], [6.586, 5.077, 9.845], [9.301, 5.386, 11.777], [4.053, 10.207, 8.205], [3.452, 9.07, 7.202], [10.32, 10.194, 5.57], [0.429, 7.787, 6.853], [9.6, 4.135, 7.068], [1.171, 0.651, 12.425], [4.781, 9.979, 9.723], [0.727, 4.237, 5.113], [3.801, 6.913, 14.188], [4.292, 0.46, 10.94], [0.799, 8.369, 11.017], [1.226, 7.245, 8.202], [0.24, 4.218, 8.187], [2.2, 7.692, 11.404], [5.361, 7.169, 6.685], [0.87, 9.965, 8.025], [9.397, 2.346, 5.079], [8.697, 6.828, 11.48], [2.47, 3.653, 10.233], [4.699, 8.564, 6.298], [1.135, 1.332, 9.455], [9.644, 3.925, 5.481], [10.428, 0.563, 8.7], [0.844, 9.968, 11.358], [9.03, 0.32, 9.482], [4.219, 6.012, 6.618], [7.773, 5.666, 7.712], [6.551, 6.678, 5.693], [1.853, 4.713, 15.08], [1.457, 5.626, 16.376], [10.436, 3.616, 9.671], [0.819, 9.331, 6.525], [5.067, 7.11, 15.163], [2.749, 7.837, 8.04], [1.814, 3.294, 5.959], [8.088, 7.139, 9.959], [2.662, 0.383, 12.993], [4.65, 1.837, 13.414], [4.95, 3.45, 10.706], [3.752, 7.258, 11.143], [6.019, 4.172, 6.348], [0.948, 5.666, 8.298], [7.553, 0.83, 10.065], [6.38, 10.317, 9.5], [9.992, 1.498, 7.447], [9.963, 7.867, 11.756], [1.41, 1.772, 5.549], [3.89, 4.311, 9.85], [2.364, 9.515, 6.074], [7.235, 5.285, 6.203], [5.21, 9.811, 13.284], [2.13, 3.196, 15.419], [0.546, 7.931, 9.49], [1.21, 2.714, 10.23], [6.563, 3.623, 10.62], [4.112, 3.984, 8.265], [5.928, 7.349, 8.213], [10.37, 1.303, 5.865], [4.336, 6.992, 12.606], [0.964, 2.195, 11.751], [1.483, 3.366, 7.557], [7.648, 0.711, 11.685], [4.519, 8.467, 10.322], [7.221, 2.389, 9.708], [3.814, 5.898, 10.219], [8.346, 4.826, 5.086], [10.288, 9.359, 18.199], [3.236, 5.241, 22.103], [10.234, 10.49, 22.1], [10.16, 1.381, 18.299], [6.734, 7.768, 21.913], [4.997, 3.898, 20.064], [3.315, 4.199, 18.21], [3.192, 8.037, 19.777], [5.004, 6.584, 20.249], [1.488, 3.863, 19.938], [1.453, 9.145, 20.05], [10.235, 3.767, 23.489], [3.092, 5.424, 14.3], [8.484, 2.473, 23.86], [8.461, 3.894, 20.098], [1.485, 1.104, 22.383], [1.49, 1.385, 20.228], [4.984, 7.726, 23.868], [3.236, 3.766, 23.486], [8.438, 9.115, 19.915], [4.987, 1.103, 22.383], [10.224, 6.695, 18.242], [1.463, 6.586, 20.21], [3.138, 9.389, 18.222], [3.234, 2.514, 21.9], [8.462, 0.086, 18.457], [4.937, 1.371, 20.217], [1.489, 4.913, 23.92], [3.235, 10.488, 22.097], [8.485, 6.359, 22.4], [1.484, 2.473, 23.854], [4.957, 0.078, 16.411], [1.49, 5.323, 18.477], [8.485, 10.17, 23.917], [10.236, 5.243, 22.107], [6.692, 8.01, 19.737], [10.234, 9.023, 23.496], [1.432, 0.153, 18.528], [6.747, 6.629, 18.245], [4.985, 2.472, 23.855], [10.228, 2.518, 21.902], [8.47, 5.326, 18.682], [4.986, 4.912, 23.918], [10.232, 8.021, 19.77], [10.226, 7.77, 21.914], [8.482, 7.727, 23.875], [6.744, 4.169, 18.235], [6.734, 2.516, 21.9], [6.725, 1.319, 18.354], [8.484, 1.106, 22.386], [6.731, 2.72, 19.771], [4.987, 6.355, 22.396], [6.736, 3.765, 23.488], [3.24, 6.685, 18.284], [1.449, 0.041, 16.432], [8.173, 10.283, 16.461], [4.953, 0.085, 18.481], [3.235, 9.021, 23.492], [6.737, 5.241, 22.105], [1.486, 10.168, 23.914], [10.207, 2.758, 19.759], [4.984, 10.168, 23.915], [1.482, 7.727, 23.867], [8.487, 4.914, 23.921], [4.996, 5.34, 18.645], [3.242, 2.769, 19.737], [6.735, 9.021, 23.494], [8.483, 6.594, 20.261], [1.485, 6.356, 22.397], [6.736, 10.488, 22.1], [3.233, 7.766, 21.912], [4.955, 9.12, 20.002], [0.482, 4.691, 14.065], [7.291, 3.593, 12.034], [0.111, 0.974, 13.574], [8.477, 1.369, 20.25], [3.213, 1.448, 18.193], [9.765, 8.328, 15.042], [2.647, 7.994, 14.551], [10.15, 4.198, 18.242], [9.456, 0.308, 15.074], [6.281, 8.946, 15.644], [6.817, 1.882, 14.049], [7.331, 9.254, 12.254], [7.583, 7.273, 12.584], [10.175, 6.584, 14.212], [6.593, 9.282, 18.122], [3.156, 1.269, 15.524], [9.421, 3.37, 12.77], [1.295, 8.202, 16.331]]}, "structure_after_r2SCAN": {"cell_angstrom": [10.5, 10.5, 29.0], "elements": "O Si Si Si O O O Si O O O Si Si O Si O Si Si Si O Si O O Si O O O Si Si O O O O O Si O O Si O O Si O O O O Si O O Si O O O O Si O Si O O O Si Si O O Si O O O O O O O O O O O O O O O Hf O O O Hf O O O Hf O O Hf O Hf O O O O Hf O O O Hf O O Hf O O Hf Hf Hf O O O Hf O Hf O O O O O Hf Hf Hf Hf O O O Hf Hf O O Hf O O O Hf Hf Hf O Hf O O O O O O O O O O O Hg La Hg Hg O Hg O La La La", "tags": "001111000001101110010001101001100011101001111100110101001111100011011110122121111112121212212111211222211221211221212212121221111222122211212221111111111111111111", "positions_angstrom": [[3.377, 3.662, 5.756], [4.443, 4.417, 6.74], [7.055, 6.387, 8.947], [4.129, 0.567, 12.524], [6.643, 5.134, 9.898], [9.217, 5.389, 11.29], [4.053, 10.207, 8.205], [3.452, 9.07, 7.202], [10.32, 10.194, 5.57], [0.429, 7.787, 6.853], [9.6, 4.135, 7.068], [1.009, 0.597, 12.315], [4.741, 9.99, 9.736], [0.727, 4.237, 5.113], [3.329, 7.005, 14.13], [4.138, 0.511, 10.88], [0.763, 8.327, 10.974], [1.226, 7.245, 8.202], [0.24, 4.218, 8.187], [2.121, 7.592, 11.386], [5.361, 7.169, 6.685], [0.87, 9.965, 8.025], [9.397, 2.346, 5.079], [8.693, 6.871, 11.255], [2.487, 3.594, 10.265], [4.699, 8.564, 6.298], [1.153, 1.336, 9.456], [9.644, 3.925, 5.481], [10.428, 0.563, 8.7], [0.889, 9.938, 11.185], [9.04, 0.413, 9.557], [4.219, 6.012, 6.618], [7.773, 5.666, 7.712], [6.551, 6.678, 5.693], [0.972, 5.306, 14.706], [0.705, 6.303, 15.93], [10.431, 3.603, 9.658], [0.819, 9.331, 6.525], [4.349, 7.044, 15.404], [2.749, 7.837, 8.04], [1.814, 3.294, 5.959], [8.099, 7.32, 9.769], [2.511, 0.508, 12.947], [4.378, 2.077, 13.191], [4.976, 3.493, 10.713], [3.699, 7.263, 11.18], [6.019, 4.172, 6.348], [0.948, 5.666, 8.298], [7.54, 0.84, 10.131], [6.341, 10.356, 9.568], [9.992, 1.498, 7.447], [9.894, 7.925, 11.726], [1.41, 1.772, 5.549], [3.881, 4.312, 9.854], [2.364, 9.515, 6.074], [7.235, 5.285, 6.203], [5.053, 10.026, 13.322], [0.813, 3.694, 14.77], [0.492, 7.895, 9.463], [1.177, 2.716, 10.242], [6.57, 3.666, 10.629], [4.112, 3.984, 8.265], [5.928, 7.349, 8.213], [10.37, 1.303, 5.865], [4.205, 7.082, 12.714], [0.84, 2.181, 11.763], [1.483, 3.366, 7.557], [7.564, 0.662, 11.748], [4.473, 8.494, 10.395], [7.219, 2.396, 9.768], [3.817, 5.889, 10.287], [8.346, 4.826, 5.086], [9.386, 10.182, 17.652], [2.409, 6.019, 21.56], [9.408, 11.268, 21.557], [9.35, 2.183, 17.778], [5.908, 8.546, 21.37], [4.168, 4.708, 19.42], [2.453, 4.99, 17.661], [2.382, 8.808, 19.288], [4.174, 7.361, 19.597], [0.674, 4.638, 19.46], [0.618, 9.926, 19.478], [9.409, 4.545, 22.946], [2.5, 5.585, 14.056], [7.657, 3.251, 23.317], [7.624, 4.695, 19.544], [0.658, 1.881, 21.84], [0.698, 2.154, 19.663], [4.158, 8.503, 23.325], [2.409, 4.543, 22.942], [7.627, 9.939, 19.471], [4.16, 1.88, 21.84], [9.45, 7.482, 17.707], [0.648, 7.383, 19.706], [2.341, 10.165, 17.716], [2.407, 3.292, 21.356], [7.644, 0.932, 18.052], [4.094, 2.176, 19.671], [0.662, 5.691, 23.376], [2.408, 11.265, 21.554], [7.658, 7.137, 21.857], [0.658, 3.251, 23.31], [4.158, 0.694, 15.936], [0.639, 6.09, 18.043], [7.659, 10.948, 23.374], [9.409, 6.021, 21.564], [5.914, 8.781, 19.258], [9.407, 9.8, 22.952], [0.574, 0.921, 18.022], [5.977, 7.5, 17.636], [4.158, 3.25, 23.312], [9.401, 3.296, 21.359], [7.666, 6.107, 18.133], [4.159, 5.69, 23.375], [9.392, 8.811, 19.242], [9.399, 8.547, 21.371], [7.656, 8.504, 23.332], [5.937, 5.01, 17.65], [5.907, 3.294, 21.357], [5.868, 2.149, 17.816], [7.658, 1.884, 21.842], [5.88, 3.564, 19.238], [4.161, 7.132, 21.853], [5.91, 4.543, 22.945], [2.312, 7.521, 17.725], [0.675, 0.699, 15.925], [7.349, 11.498, 15.878], [4.15, 0.853, 17.999], [2.408, 9.799, 22.949], [5.91, 6.019, 21.562], [0.66, 10.946, 23.371], [9.391, 3.554, 19.245], [4.157, 10.946, 23.372], [0.656, 8.504, 23.324], [7.66, 5.692, 23.378], [4.164, 6.125, 17.934], [2.436, 3.548, 19.199], [5.909, 9.798, 22.951], [7.64, 7.397, 19.695], [0.659, 7.133, 21.854], [5.909, 11.266, 21.557], [2.406, 8.544, 21.368], [4.17, 9.903, 19.46], [-0.377, 5.685, 13.778], [7.271, 3.572, 12.053], [-0.09, 0.661, 13.431], [7.65, 2.164, 19.697], [2.431, 2.212, 17.588], [7.878, 8.865, 15.051], [2.276, 8.198, 14.322], [9.34, 4.982, 17.729], [8.97, 0.712, 14.9], [5.623, 9.166, 15.551], [5.998, 1.77, 14.364], [7.219, 9.186, 12.256], [7.457, 7.166, 12.313], [8.88, 7.197, 14.51], [5.896, 10.121, 17.648], [2.378, 1.99, 15.123], [9.396, 3.684, 12.764], [0.923, 8.853, 15.969]]}, "run_times": ["melt and quench of 2 cells with the learned potential PET-MAD, 64 runs (162 atoms): 2,483 to 5,645 s each on 4 vCPUs (AMD EPYC, Intel Xeon).", "r²SCAN relaxation, 117 runs (162 atoms): 129 to 1,489 s each on 16 vCPUs (AMD EPYC, Intel Xeon).", "HSE06 single point, 3 runs (162 atoms): 426 to 849 s each on 16 vCPUs (AMD EPYC, Intel Xeon)."]}